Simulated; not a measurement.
{"formula": "Rb2PmSmTe4", "space_group": "P2/m", "property": "band gap", "method": {"name": "HSE06, without phonons or spin–orbit coupling, but for the values that name the coupling", "program": "our DFT code", "known_error": "In our tests on six semiconductors with 4f electrons in the core, HSE06's gap was narrower than the measured one, mostly an edge of absorption, by 0.35 eV on average and by up to 0.6."}, "notes": ["Real 4f levels can lie within the gap, and absorb light below it.", "Coordinates of k are in the reciprocal axes of the conventional cell.", "The remaining notes are on the crystal's structure and ground state.", "Pm and Sm are calculated as trivalent, with their 4f electrons held in the core, so those moments and levels are left out. Their PAW files are pslibrary's, regenerated with an added f projector that was set by agreement with VASP.", "Sm's empty 4f level may really lie below the conduction band, and narrow the gap.", "The ground state's values with spin–orbit coupling are our DFT code's without it, plus the changes that VASP finds in r²SCAN, since our DFT code can't add it with our PAW files that hold 4f electrons in the core."], "caution": "The crystal's structure or ground state is in some doubt; see the notes after the results.", "values": {"band_gap_eV": 1.9, "gap_type": "direct", "valence_top_at": "Γ", "conduction_bottom_at": "Γ", "least_direct_gap_eV": 1.9, "band_gap_with_spin_orbit_eV": 1.61, "least_direct_gap_with_spin_orbit_eV": 1.61}, "structure": {"cell": {"a": 7.911, "b": 4.567, "c": 8.849, "beta": 107.34}, "sites": [["Rb", "1a", 0, 0, 0], ["Rb", "1e", 0.5, 0.5, 0], ["Pm", "1f", 0, 0.5, 0.5], ["Sm", "1g", 0.5, 0, 0.5], ["Te", "2m", 0.2368, 0, 0.7066], ["Te", "2n", 0.266, 0.5, 0.2941]], "relaxed_in": "r²SCAN+rVV10", "starting_structure": "a calculated one from the Alexandria database"}, "ground_state": {"method": "r²SCAN+rVV10", "program": "our DFT code", "energy_above_hull_meV_per_atom": 0, "band_gap_eV": 1.53, "band_gap_with_spin_orbit_eV": 1.23, "magnetic_order_without_4f_moments": "none"}, "notes_on_the_results": {"notes": ["The conduction bands are as low at the zone-boundary point k = (0.5, 0.5, −0.5), to within 0.01 eV.", "The gap with spin–orbit coupling is HSE06's, less the 0.29 eV that the coupling takes from the gap in VASP's r²SCAN on this structure. That is only an estimate, and may be too wide, since VASP's band edges weren't searched for. The least direct gap with it is estimated in the same way. The coupling can't be added in our DFT code, since our PAW files with 4f electrons in the core are only scalar-relativistic.", "The remaining notes are on the crystal's structure and ground state.", "The ground state's band edges weren't searched for again with spin–orbit coupling, so its gap with that may be too wide."]}, "run_times": {"this_property": ["Our DFT code, HSE06 single point with band energies (8 atoms, 45 k-points, bands at 5 k-points): 3.6 min on 16 vCPUs (Intel Xeon)."]}}